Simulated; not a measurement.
{"formula": "ZrTi2TaN4", "space_group": "P2/m", "property": "orbital make-up of the electronic states", "method": {"name": "r²SCAN, with Löwdin's projections of the states", "program": "our DFT code", "known_error": "In our tests on 61 crystals, our DFT code and VASP agreed within 0.05 eV on a centre and 1 point on a share nine times in ten, but another choice of orbitals often changes a share by 10 to 60% of itself, and typically moves a centre by 0.1 eV, or by 0.3 for an early metal's d and 0.7 for a metal's p."}, "notes": ["Our DFT code projects the states on free atoms' orbitals, made orthogonal by Löwdin's method, and our own script averages over energy, so counts and shares are approximate.", "A shell's centre is the mean energy of the middle 80% of its filled states, over all its element's atoms, and its marks are the means around their 10% and 90% points. Its count includes its share of the bonds, so a formally empty shell has one too.", "What a shell has below the lowest energy that is counted, as in the 2s bands of N, O and F, is left out, so its count can be short.", "Energies are from the Fermi level, and states are counted down to −12 eV. A shell may have gaps between its marks, so its centre is a mean and needn't be a level. Weight in a distant band can pull a mark far out, and the centre too.", "Densities of states are of both spins, and are converged to about 5%, except beside narrow peaks and in dips. Those at the Fermi level are averaged over about 0.1 eV, so beside a steep edge they take in its tail.", "The rest of the states lies in shells that aren't named, such as most elements' outer s, or in no orbital, as between the atoms. Most metals' empty p shells aren't projected on, so their neighbours' counts and shares take in part of that weight.", "These states are calculated without spin–orbit coupling, which would split Ta 5d."], "structure": {"cell": {"a": 5.347, "b": 3.087, "c": 5.355, "beta": 109.48}, "sites": [["Zr", "1a", 0, 0, 0], ["Ti", "1e", 0.5, 0.5, 0], ["Ti", "1g", 0.5, 0, 0.5], ["Ta", "1f", 0, 0.5, 0.5], ["N", "2m", 0.26, 0, 0.7462], ["N", "2n", 0.264, 0.5, 0.2617]], "relaxed_in": "r²SCAN", "starting_structure": "a calculated one from the Alexandria database"}, "values": {"filled_shells": {"Zr 4d": {"electrons_per_atom": 2.5, "centre_eV": -4.66, "lower_mark_eV": -7.5, "upper_mark_eV": -0.6}, "Ti 3d": {"electrons_per_atom": 2.5, "centre_eV": -3.87, "lower_mark_eV": -6.9, "upper_mark_eV": -0.3}, "Ta 5d": {"electrons_per_atom": 3.2, "centre_eV": -4.66, "lower_mark_eV": -7.6, "upper_mark_eV": -0.6}, "N 2p": {"electrons_per_atom": 4.2, "centre_eV": -5.83, "lower_mark_eV": -7.6, "upper_mark_eV": -3.7}}, "states_at_the_fermi_level_per_eV_per_atom": 0.41, "mean_states_per_eV_per_atom_in_ranges_from_the_fermi_level": {"−1.5 to 0 eV": 0.29, "−0.3 to 0 eV": 0.39, "0 to 0.3 eV": 0.44, "0 to 1.5 eV": 0.62}, "shares_at_the_fermi_level_percent": {"Ti 3d": 53, "Ta 5d": 18, "N 2p": 14, "Zr 4d": 12, "the rest": 3}, "states_at_the_fermi_level_per_eV_per_atom_of_its_element": {"Zr 4d": 0.39, "Ti 3d": 0.86, "Ta 5d": 0.6, "N 2p": 0.12}}, "ground_state": {"method": "r²SCAN", "program": "our DFT code", "energy_above_hull_meV_per_atom": 110, "magnetic_order": "none"}, "notes_on_the_results": {"notes": ["Within 1.5 eV of the Fermi level the density of states, per eV and atom and averaged over about 0.1 eV, is highest (1.12) at the upper end of that range. Within 1.5 eV of the Fermi level it is lowest (0.20) at the lower end of that range."]}, "run_times": {"this_property": ["Our DFT code, r²SCAN single point with density of states (8 atoms, 588 k-points, 3,549-point k-mesh for the density of states): 30 s on 16 vCPUs (Intel Xeon)."]}}